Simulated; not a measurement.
{"formula": "Ti4Pt2In5", "space_group": "P2/m", "property": "orbital make-up of the electronic states", "method": {"name": "r²SCAN, with Löwdin's projections of the states", "program": "our DFT code", "known_error": "In our tests on 61 crystals, our DFT code and VASP agreed within 0.05 eV on a centre and 1 point on a share nine times in ten, but another choice of orbitals often changes a share by 10 to 60% of itself, and typically moves a centre by 0.1 eV, or by 0.3 for an early metal's d and 0.7 for a metal's p."}, "notes": ["Our DFT code projects the states on free atoms' orbitals, made orthogonal by Löwdin's method, and our own script averages over energy, so counts and shares are approximate.", "A shell's centre is the mean energy of the middle 80% of its filled states, over all its element's atoms, and its marks are the means around their 10% and 90% points. Its count includes its share of the bonds, so a formally empty shell has one too.", "Energies are from the Fermi level, and states are counted down to −12 eV, or −17 for Ti 3d, In 5s and In 5p. A shell may have gaps between its marks, so its centre is a mean and needn't be a level. Weight in a distant band can pull a mark far out, and the centre too.", "Densities of states are of both spins, and are converged to about 5%, except beside narrow peaks and in dips. Those at the Fermi level are averaged over about 0.1 eV, so beside a steep edge they take in its tail.", "The rest of the states lies in shells that aren't named, such as most elements' outer s, or in no orbital, as between the atoms. Most metals' empty p shells aren't projected on, so their neighbours' counts and shares take in part of that weight.", "These states are calculated without spin–orbit coupling, which would split In 5p and Pt 5d.", "The remaining notes are on the crystal's structure and ground state.", "r²SCAN can give a metal moments that are too large, or that the real one lacks, and can choose the wrong order."], "values": {"filled_shells": {"Ti 3d": {"electrons_per_atom": 2.9, "centre_eV": -1.92, "lower_mark_eV": -5.2, "upper_mark_eV": -0.4}, "Pt 5d": {"electrons_per_atom": 8.9, "centre_eV": -4.27, "lower_mark_eV": -5.7, "upper_mark_eV": -2.4}, "In 5s": {"electrons_per_atom": 1.1, "centre_eV": -6.13, "lower_mark_eV": -9.0, "upper_mark_eV": -2.5}, "In 5p": {"electrons_per_atom": 2.3, "centre_eV": -3.38, "lower_mark_eV": -7.5, "upper_mark_eV": -0.9}}, "states_at_the_fermi_level_per_eV_per_atom": 0.35, "mean_states_per_eV_per_atom_in_ranges_from_the_fermi_level": {"−1.5 to 0 eV": 0.62, "−0.3 to 0 eV": 0.28, "0 to 0.3 eV": 0.61, "0 to 1.5 eV": 1.09}, "shares_at_the_fermi_level_percent": {"Ti 3d": 65, "In 5p": 14, "Pt 5d": 11, "In 5s": 3, "the rest": 7}, "states_at_the_fermi_level_per_eV_per_atom_of_its_element": {"Ti 3d": 0.62, "Pt 5d": 0.21, "In 5s": 0.024, "In 5p": 0.11}}, "structure": {"cell": {"a": 7.429, "b": 3.06, "c": 9.273, "beta": 94.44}, "sites": [["Ti", "2m", 0.2818, 0, 0.5675], ["Ti", "2m", 0.3055, 0, 0.139], ["Pt", "2n", 0.4202, 0.5, 0.362], ["In", "1b", 0, 0.5, 0], ["In", "2n", 0.0352, 0.5, 0.3307], ["In", "2n", 0.3452, 0.5, 0.8613]], "relaxed_in": "r²SCAN", "starting_structure": "a calculated one from the Alexandria database"}, "ground_state": {"method": "r²SCAN", "program": "our DFT code", "energy_above_hull_meV_per_atom": 33, "magnetic_order": "antiferromagnetic"}, "notes_on_the_results": {"notes": ["Within 1.5 eV of the Fermi level the density of states, per eV and atom and averaged over about 0.1 eV, is highest (1.66) at +1.25 eV. Within 1.5 eV of the Fermi level it is lowest (0.26) at −0.10 eV."]}, "run_times": {"this_property": ["Our DFT code, r²SCAN single point with density of states (11 atoms, 240 k-points, 1,323-point k-mesh for the density of states, spin-polarised): 2.8 min on 16 vCPUs (AMD EPYC)."]}}